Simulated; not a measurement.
{"formula": "RbNa3Ga4Se6", "space_group": "C2/m", "property": "relaxed structure and formation energy", "method": {"name": "r²SCAN+rVV10", "program": "dft"}, "notes": ["A learned potential took the relaxation's first steps, and DFT finished it. No distortion of lower symmetry was looked for, except any that an order of spins or orbitals brings, so the crystal may be unstable against one.", "The hull is built from a list of measured and predicted phases of these elements, in the same method. Most of those were relaxed by a learned potential and then loosely by DFT, which in a few left the potential's cell as it was.", "A label such as Na1 counts that element's sites, in the structure's order.", "The formation energy is relative to bcc Rb, bcc Na, α-Ga and trigonal Se.", "Our list of phases has no other structure of this formula, so none was compared.", "The gap in r²SCAN+rVV10 is typically 20 to 30% too narrow, by our tests."], "values": {"formation_energy_eV_per_atom": -0.996, "energy_above_hull_meV_per_atom": 28, "cohesive_energy_eV_per_atom": 3.32, "band_gap_eV": 1.7, "gap_is_direct": false, "least_direct_gap_eV": 1.72, "density_g_per_cm3": 4.24, "volume_Å3_per_atom": 25.4, "magnetic_order": "none", "dimensions_of_bonding": 3, "is_polar": false, "nearest_neighbours_Å": {"Ga–Ga": 2.4, "Ga–Se": 2.44, "Na–Se": 3.01, "Rb–Se": 3.21}, "neighbours": {"Rb": "6 Se (4 at 3.21 and 2 at 3.26 Å) [RbSe₆ octahedron, angles 78 to 102°]", "Na1": "6 Se (2 at 3.01 and 4 at 3.30 Å) [NaSe₆ octahedron, angles 78 to 102°]", "Na2": "6 Se (2 at 3.04, 2 at 3.14 and 2 at 3.15 Å) [NaSe₆ octahedron, angles 76 to 105°]", "Ga": "1 Ga at 2.40 Å and 3 Se (1 at 2.44 and 2 at 2.48 Å) [GaSe₃, with angles of 102, 105 and 111°]", "Se1": "2 Ga at 2.48 Å (107° apart), 3 Na (1 at 3.01 and 2 at 3.15 Å) and 1 Rb at 3.26 Å", "Se2": "2 Ga at 2.44 and 2.48 Å (109° apart), 3 Na (1 at 3.04, 1 at 3.14 and 1 at 3.30 Å) and 1 Rb at 3.21 Å"}, "shortest_distances_of_other_pairs_Å": {"Na–Ga": 3.8, "Rb–Ga": 3.87, "Rb–Na": 3.95, "Na–Na": 3.99}, "lowest_mixture_of_other_formulas": [{"formula": "Na2Ga2Se3", "space_group": "C2/m", "share_of_atoms": 0.75, "formation_energy_eV_per_atom": -1.005, "structure_is_from": "the Materials Project"}, {"formula": "RbGaSe2", "space_group": "C2/c", "share_of_atoms": 0.143, "formation_energy_eV_per_atom": -1.147, "structure_is_from": "Alexandria"}, {"formula": "Rb3GaSe3", "space_group": "P2_1/c", "share_of_atoms": 0.083, "formation_energy_eV_per_atom": -1.27, "structure_is_by_analogy": true}, {"formula": "Ga", "share_of_atoms": 0.024}], "energy_above_that_mixture_meV_per_atom": 28}, "structure": {"cell": {"a": 6.809, "b": 12.159, "c": 8.897, "beta": 105.1}, "sites": [["Rb", "2a", 0, 0, 0], ["Na", "2d", 0, 0.5, 0.5], ["Na", "4g", 0, 0.3358, 0], ["Ga", "8j", 0.0522, 0.1636, 0.6398], ["Se", "4i", 0.2623, 0, 0.7419], ["Se", "8j", 0.2417, 0.1782, 0.2449]], "relaxed_in": "r²SCAN+rVV10", "before_relaxation": {"source": "a calculated one, made by putting other elements into a structure from the Materials Project or the Crystallography Open Database and relaxing it with the learned potential PET-OMat", "space_group": "C2/m", "cell": {"a": 6.985, "b": 12.427, "c": 9.061, "beta": 104.82}, "sites": [["Rb", "2a", 0, 0, 0], ["Na", "2d", 0, 0.5, 0.5], ["Na", "4g", 0, 0.3339, 0], ["Ga", "8j", 0.0532, 0.1645, 0.6396], ["Se", "4i", 0.2574, 0, 0.7392], ["Se", "8j", 0.2364, 0.1811, 0.243]]}}, "notes_on_the_results": {"notes": ["Through its 6 Se, Na1 shares edges with 4 Na, and corners with 4 Na (Na–Se–Na 178°) and 12 Ga. Through its 6 Se, Na2 shares edges with 5 Na and 4 Ga, and corners with 2 Na (Na–Se–Na 178°) and 4 Ga. Through its 3 Se, Ga shares edges with 2 Na, and corners with 5 Na and 3 Ga (Ga–Se–Ga 107 to 109°). That count leaves out Rb.", "No moments survive from a start with parallel spins.", "The band gap is indirect, from a point near k = (0.16, 0.02, 0.42) to the zone-boundary point k = (0, 0, 0.5). At their nearest, the two edges' k-points lie 0.15 Å⁻¹ apart. The least direct gap lies at the zone-boundary point k = (0, 0, 0.5). Here k is in the reciprocal axes of the conventional cell."], "on_the_method": {"known_error": "On compounds with a large volume per atom in our tests, it missed measured formation enthalpies by 0.06 eV per atom and volumes by 1.7% on average. Its competing phases and elements may have used any of our builds. Put on one zero, their energies agreed within 0.13 meV per atom in nine of ten, but about one magnetic run in fifty ended in another state."}}, "run_times": {"relaxation_and_ground_state": ["The learned potential PET-MAD, first guess at the structure, which DFT may not use (14 atoms): 19 s on 4 vCPUs (AMD EPYC).", "r²SCAN+rVV10 single point (14 atoms, 30 k-points, spin-polarised): 29 s on 4 vCPUs (Intel Xeon).", "r²SCAN+rVV10 single point (14 atoms, 120 k-points): 10 s on 16 vCPUs (Intel Xeon).", "r²SCAN+rVV10 relaxation (14 atoms, 30 k-points, 6 steps): 10 s on 16 vCPUs (Intel Xeon).", "r²SCAN+rVV10 single point with band energies, 3 runs (14 atoms, 30 k-points): from 6 s (bands at 34 k-points) to 13 s (bands at 78 k-points) on 16 vCPUs (Intel Xeon), summing to 26 s.", "Together these used 15 vCPU-minutes."]}}